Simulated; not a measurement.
{"formula": "C16H10HgN4S4", "space_group": "C2", "property": "band gap", "method": {"name": "HSE06, without phonons or spin–orbit coupling, but for the values that name the coupling", "program": "dft", "known_error": ""}, "notes": ["The change that spin–orbit coupling makes to the gap is from HSE06 made self-consistent with it.", "Coordinates of k are in the reciprocal axes of the conventional cell."], "structure": {"cell": {"a": 22.674, "b": 4.938, "c": 8.011, "beta": 108.87}, "sites": [["Hg", "2a", 0, -0.0099, 0], ["C", "4c", 0.0619, 0.2438, 0.3523], ["C", "4c", 0.1253, 0.5564, 0.3137], ["C", "4c", 0.1306, 0.701, 0.0228], ["C", "4c", 0.1512, 0.7297, 0.2066], ["C", "4c", 0.1528, 0.8728, 0.9196], ["C", "4c", 0.1955, 0.9282, 0.2852], ["C", "4c", 0.1958, 0.0733, -0.0017], ["C", "4c", 0.2176, 0.0987, 0.1812], ["N", "4c", 0.08, 0.3726, 0.2333], ["N", "4c", 0.1432, 0.5774, 0.4872], ["H", "4c", 0.0978, 0.541, 0.9627], ["H", "4c", 0.1369, 0.8498, 0.7774], ["H", "4c", 0.2119, 0.9492, 0.4276], ["H", "4c", 0.2132, 0.2077, 0.9177], ["H", "4c", 0.252, 0.2511, 0.2434], ["S", "4c", 0.0059, 0.9921, 0.3009], ["S", "4c", 0.1026, 0.3598, 0.5619]], "relaxed_in": "r²SCAN+rVV10", "starting_structure": "a measured one from the Crystallography Open Database"}, "values": {"band_gap_eV": 3.44, "gap_type": "direct", "valence_top_at": "zone-boundary point k = (0.5, 0.5, 0)", "conduction_bottom_at": "zone-boundary point k = (0.5, 0.5, 0)", "least_direct_gap_eV": 3.44, "band_gap_with_spin_orbit_eV": 3.44, "least_direct_gap_with_spin_orbit_eV": 3.44}, "ground_state": {"method": "r²SCAN+rVV10", "program": "dft", "energy_above_hull_meV_per_atom": 232, "band_gap_eV": 2.69, "band_gap_with_spin_orbit_eV": 2.69, "magnetic_order": "none"}, "run_times": {"this_property": ["HSE06 single point with band energies, 2 runs (35 atoms): 27 s (10 k-points, bands at 2 k-points) and 70 s (30 k-points, bands at 6 k-points) on 16 vCPUs (Intel Xeon).", "HSE06+SOC single point with band energies (35 atoms, 10 k-points, bands at 2 k-points): 4.1 min on 32 vCPUs (Intel Xeon).", "Together these used 2.6 vCPU-hours."]}}